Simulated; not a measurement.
{"formula": "(NH4)2V(NH3)Cl5", "space_group": "Pnma", "property": "altermagnetism and spin splitting", "method": {"name": "r²SCAN+U+rVV10 (U = 1 eV on V)", "program": "dft", "known_error": "Its classing of a given order agreed with a second analysis for all 137 antiferromagnets in our tests, so it is as sure as the calculated order and structure."}, "notes": ["In the calculated order, spins are opposed in all of the V–V pairs at 6.55 Å and in none at 6.71 Å. The real crystal's pattern can be another.", "The remaining notes are on the crystal's structure and ground state.", "In our tests on oxides, the gap in r²SCAN with a U missed measured ones by 0.5 eV on average, and was about as often too wide as too narrow.", "r²SCAN+U+rVV10 can choose the wrong magnetic order, or give one to a crystal that really has none."], "caution": "Some of these results are doubtful; see the notes after them.", "values": {"is_altermagnet": false, "largest_spin_moment_within_a_sphere_μB": 1.62, "best_other_order_less_best_altermagnet_meV_per_magnetic_atom": -0.2}, "structure": {"cell": {"a": 13.33, "b": 10.597, "c": 6.709}, "sites": [["V", "4c", 0.1098, 0.25, 0.1875], ["N", "4c", 0.4893, 0.25, 0.5169], ["N", "8d", 0.1376, 0.5029, 0.6645], ["H", "4c", 0.4213, 0.25, 0.4468], ["H", "8d", 0.0118, 0.6726, 0.1069], ["H", "8d", 0.0647, 0.5121, 0.7123], ["H", "8d", 0.1376, 0.5001, 0.5107], ["H", "8d", 0.1684, 0.0788, 0.7213], ["H", "8d", 0.1784, 0.5791, 0.7131], ["Cl", "4c", -0.001, 0.25, 0.459], ["Cl", "4c", 0.2148, 0.25, 0.9023], ["Cl", "4c", 0.254, 0.25, 0.3934], ["Cl", "8d", 0.1062, 0.0199, 0.1837]], "relaxed_in": "r²SCAN+U+rVV10 (U = 1 eV on V)", "starting_structure": "a calculated one from the Materials Project"}, "ground_state": {"method": "r²SCAN+U+rVV10", "program": "dft", "energy_above_hull_meV_per_atom": 0, "magnetic_order": "antiferromagnetic"}, "notes_on_the_results": {"notes": ["It isn't an altermagnet, since an inversion takes one spin's atoms to the other's, which makes the two spins' bands the same at every k-point. Of the orders that were searched, the best altermagnet lies within 0.5 meV per V of it, which is too close to rank. That compares the best order of each sort on the structure and k-points of the search's rougher runs, and so leaves out what each gains by relaxing."]}}